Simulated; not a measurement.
{"formula": "SrAg5", "space_group": "P6/mmm", "property": "electron–phonon coupling and superconductivity", "method": {"name": "Harmonic phonons and their coupling to the electrons by linear response in r²SCAN, without spin–orbit coupling, and then the isotropic Eliashberg equations, with an assumed μ* of 0.13, the conventional value (arXiv:cond-mat/9604124), which we take at the phonons' root mean square energy", "program": "dft", "known_error": "In our tests on 39 superconductors it gave 0.3 to 5.5 times the measured transition temperature, and typically 1.3 times, on 20 its λ was typically 1.5 times the value inferred from experiment, and a few metals that hardly superconduct, or don't, got transitions of up to 12 K."}, "notes": ["The mesh of phonons stands for a supercell 11 Å wide. The electrons' smearing of 0.4 eV, with which the phonons were calculated, can hide a weak charge-density wave. For the sums over the Fermi surface, the phonons and their coupling were interpolated onto a much denser mesh.", "A transition temperature of zero means that none was found down to 0.1 K."], "values": {"electron_phonon_coupling_lambda": 0.29, "lambda_by_the_element_that_moves": {"Sr": 0.05, "Ag": 0.24}, "three_lowest_branches_share_of_lambda_percent": 32, "most_strongly_coupled_share_of_the_zone_that_gives_half_of_lambda_percent": 47, "superconducting_temperature_K": 0.0, "superconducting_temperature_at_other_mu_star_K": {"0.10": 0, "0.16": 0}, "superconducting_temperature_anisotropic_K": 0.0, "sommerfeld_coefficient_with_phonon_enhancement_mJ_per_K2_per_mol_of_formula_units": 6.5, "states_of_both_spins_at_fermi_level_per_eV_per_atom": 0.36, "plasma_energy_eV": 6.5, "root_mean_square_fermi_speed_1e6_m_per_s": 0.99, "coupling_weighted_logarithmic_mean_phonon_energy_meV": 8.5, "coupling_weighted_root_mean_square_phonon_energy_meV": 10, "lambda_times_mean_square_phonon_energy_meV2": 30, "phonon_energy_below_which_half_of_lambda_lies_meV": 8.1, "highest_phonon_energy_meV": 25}, "structure": {"cell": {"a": 5.705, "c": 4.603}, "sites": [["Sr", "1a", 0, 0, 0], ["Ag", "2c", "1/3", "2/3", 0], ["Ag", "3g", 0.5, 0, 0.5]], "relaxed_in": "r²SCAN", "starting_structure": "a measured one from the Crystallography Open Database"}, "ground_state": {"method": "r²SCAN", "program": "dft", "energy_above_hull_meV_per_atom": 0, "magnetic_order": "none"}, "notes_on_the_results": {"notes": ["With an eighth of the points on the mesh for the Fermi surface, λ comes out 2% higher. The density of states on the mesh for the Fermi surface is 3% above the converged one, so λ is probably about as much too high. The figure that is given for the states at the Fermi level is the converged one, and not the mesh's. The phonons' own mesh wasn't refined. At q = (0, 0, 0.5) and q = (0.5, 0, 0.5) in the reciprocal axes of the cell that is given, where a distortion would double the primitive cell, the phonons are merely interpolated, so an instability there could be missed."]}, "run_times": {"this_property": ["r²SCAN single point, 2 runs (6 atoms): 6 s (80 k-points) and 13 s (891 k-points) on 4 vCPUs (AMD EPYC).", "r²SCAN relaxation (6 atoms, 392 k-points, 4 steps): 10 s on 4 vCPUs (AMD EPYC).", "r²SCAN relaxation (6 atoms, 891 k-points, 4 steps): 9 s on 16 vCPUs (AMD EPYC).", "r²SCAN DFPT electron–phonon coupling with its ground state, Boltzmann resistivity and Eliashberg equations (6 atoms, 324 k-points, 12-point q-mesh, 6,144-point fine k- and q-mesh): 28 min on 60 vCPUs (Intel Xeon).", "Together these used 28 vCPU-hours."]}}